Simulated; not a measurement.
{"formula": "Ho2MgGe2", "space_group": "P4/mbm", "property": "band gap", "method": {"name": "HSE06, without phonons or spin–orbit coupling", "program": "our DFT code", "known_error": "In our tests HSE06 closed several narrow gaps, of up to 0.3 eV, and an optical one of 0.75 eV. A zero can also be false where the real crystal has a lower symmetry."}, "notes": ["The remaining notes are on the crystal's structure and ground state.", "Ho is calculated as trivalent, with its 4f electrons held in the core, so their moment and levels are left out. Its PAW file is pslibrary's, regenerated with an added f projector that was set by agreement with VASP."], "structure": {"cell": {"a": 7.206, "c": 4.207}, "sites": [["Ho", "4g", 0.1776, 0.6776, 0], ["Mg", "2b", 0, 0, 0.5], ["Ge", "4h", 0.3767, 0.8767, 0.5]], "relaxed_in": "r²SCAN", "starting_structure": "a calculated one from the Materials Project"}, "values": {"band_gap_eV": 0.0}, "ground_state": {"method": "r²SCAN", "program": "our DFT code", "energy_above_hull_meV_per_atom": 0, "band_gap_eV": 0.0, "magnetic_order_without_4f_moments": "none"}, "run_times": {"this_property": ["Our DFT code, HSE06 single point with band energies (10 atoms, 64 k-points, bands at 5 k-points): 1.7 min on 16 vCPUs (AMD EPYC)."]}}